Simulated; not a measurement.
{"material": "amorphous Zr₆₃Al₂₂Si₈Hf₇ oxide", "nominal_atomic_percent": {"Al": 7.61, "Hf": 2.42, "O": 65.4, "Si": 2.77, "Zr": 21.8}, "how_its_cells_were_made": "The learned potential PET-MAD-S 1.6 cooled 6 melts of about 101 atoms (starting temperature 3500 to 4200 K) at 76 to 91 K/ps, with its pressure corrected to DFT's, to 45% of their starting temperature, and then to 300 K in a few ps. VASP, in r²SCAN+rVV10 without spin, then relaxed each glass's atoms and volume at 0 K. Springs kept the hot anions from pairing. So fast a quench leaves more disorder than a real glass has, and the composition may really crystallise or unmix.", "cell": "Number 3 of 6. One cell's values scatter about the glass's.", "atoms_in_the_cell": {"Al": 8, "Hf": 2, "O": 66, "Si": 3, "Zr": 22}, "structure": {"method": "A learned potential's quench, last relaxed in r²SCAN+rVV10 by our DFT code.", "cubic_cell_side_angstrom": 10.839, "positions_angstrom": {"Al": [[8.83, 5.63, 6.19], [2.39, 7.03, 2.43], [5.0, 3.6, 8.15], [1.22, 5.77, 0.14], [9.45, 5.08, 9.29], [10.72, 8.08, 0.29], [8.51, 9.99, 9.82], [2.08, 3.27, 6.69]], "Hf": [[10.35, 1.83, 8.49], [9.9, 0.24, 5.87]], "O": [[0.48, 1.59, 10.37], [9.9, 9.01, 9.81], [1.11, 2.0, 2.08], [1.72, 4.06, 0.11], [5.73, 6.76, 5.43], [1.76, 5.97, 3.73], [2.85, 7.47, 6.01], [4.1, 7.49, 2.97], [4.22, 3.66, 9.87], [2.26, 9.54, 8.22], [4.82, 0.73, 4.0], [5.46, 5.33, 1.67], [10.11, 1.59, 4.4], [10.72, 4.15, 2.7], [2.69, 4.97, 6.82], [5.65, 10.06, 1.94], [1.06, 3.17, 8.23], [8.67, 2.71, 1.11], [9.31, 7.46, 1.2], [0.55, 7.4, 6.88], [5.97, 2.14, 0.89], [9.97, 5.81, 4.88], [3.24, 10.81, 1.96], [3.49, 6.72, 9.01], [9.18, 3.36, 9.27], [1.99, 8.71, 3.13], [6.9, 7.73, 2.22], [8.24, 7.34, 6.54], [4.17, 9.36, 10.42], [7.13, 4.48, 10.81], [5.36, 8.07, 7.66], [7.83, 10.47, 5.71], [10.31, 8.04, 3.65], [8.04, 10.17, 2.79], [6.02, 0.25, 9.69], [2.94, 6.46, 0.66], [10.29, 5.05, 0.05], [0.55, 0.91, 7.05], [0.56, 10.05, 4.81], [8.86, 1.53, 7.11], [6.42, 2.57, 8.46], [0.77, 6.83, 1.55], [0.05, 10.27, 2.21], [8.66, 0.86, 9.59], [7.37, 2.18, 3.38], [7.46, 9.3, 0.23], [8.12, 5.4, 2.42], [0.72, 3.91, 5.67], [1.34, 9.19, 0.29], [5.98, 4.33, 3.98], [7.74, 4.33, 5.96], [5.45, 10.64, 6.86], [6.21, 2.05, 5.77], [2.51, 2.24, 5.21], [5.41, 5.31, 8.53], [5.84, 9.17, 4.4], [0.73, 7.05, 9.8], [3.16, 10.17, 5.34], [9.83, 5.55, 7.65], [5.09, 4.2, 6.4], [3.55, 2.46, 7.66], [8.55, 6.6, 9.53], [3.04, 1.05, 10.52], [7.6, 9.51, 8.33], [5.97, 7.18, 10.49], [10.2, 9.48, 7.1]], "Si": [[6.34, 3.72, 5.49], [0.44, 9.27, 3.39], [7.11, 9.3, 1.84]], "Zr": [[1.61, 9.11, 6.44], [5.74, 6.48, 3.37], [2.52, 8.32, 9.71], [1.23, 5.92, 5.64], [10.6, 3.18, 0.91], [7.01, 0.79, 7.6], [5.83, 8.89, 9.42], [6.62, 8.62, 6.17], [4.79, 0.48, 0.49], [10.06, 6.18, 2.88], [0.72, 2.73, 4.01], [7.7, 6.45, 0.55], [3.96, 9.62, 3.51], [4.09, 1.08, 5.84], [4.33, 6.26, 6.99], [6.94, 3.66, 2.17], [2.45, 2.73, 9.64], [4.63, 5.61, 10.48], [7.45, 2.5, 10.26], [1.46, 0.28, 1.03], [9.74, 7.77, 8.02], [6.85, 0.45, 4.04]]}}, "density": {"method": "The volume that VASP's r²SCAN+rVV10 gave after the learned potential's quench.", "known_error": "It was 4% from the measured density (root mean square) in 45 oxide glasses and dense films.", "g_per_cm3": 4.85}, "thermal_conductivity": {"method": "Calculated by the harmonic theory of Allen and Feldman, in r²SCAN+rVV10 without spin, by our plane-wave PAW DFT code. That relaxed the cell's atoms again at its volume, to 0.003 eV/Å, and found its force constants by perturbation theory, at 500 eV and Γ. They were interpolated to 4×4×4 wavevectors, with the long-ranged forces of the Born charges. A mode's diffusivity sums its couplings to the others by the heat flux, and we gave that sum's delta function a Gaussian's standard deviation of 1.2 meV, which is four spacings of the lower half of the modes. The modes have Bose–Einstein statistics, and the structure is frozen at every temperature. Anharmonicity, the long free paths of sound waves, any electrons' heat and a film's interfaces are left out.", "known_error": "It usually reads low, and it failed its check on films. For about 55 bulk oxide glasses at room temperature, it gave a median 0.8 of the measured value, and 0.65 to 1.1 for eight in ten. About a quarter of those were measured as diffusivities, which we multiplied by our own heat capacities. For 19 oxide and nitride films the median was 0.8 too, but that range was 0.5 to 1.6, and it predicted the changes between one laboratory's films no better than assuming none. In–Zn and In–Ga–Zn oxides read 0.45 to 0.75, and no oxide of Hf or Zr could be checked. Other temperatures are nearly unchecked, and the cold values can be much lower still, as Si₃N₄'s was at 100 K.", "at_300_k_w_per_m_k": 0.918, "along_x_y_and_z_at_300_k_w_per_m_k": [0.888, 0.92, 0.945], "by_temperature_w_per_m_k": {"100 K": 0.429, "150 K": 0.612, "200 K": 0.748, "250 K": 0.847, "300 K": 0.918, "400 K": 1.01, "500 K": 1.06, "600 K": 1.09}}, "dielectric_response": {"method": "Perturbation theory in r²SCAN+rVV10 by our DFT code, on a shifted 2×2×2 mesh, with the ions' part from the harmonic modes at Γ. One soft mode can dominate that part in a cell.", "known_error": "These weren't themselves checked against measurements. In 356 oxide cells both constants were a median 2% above those of a method in VASP, whose static constant erred by about 25% against measured oxides. That one was 1.6 to 1.8 times too high for five of nine films with much La or Zr, and only 0.4 to 0.6 of the four highest measured constants, those of Nb₂O₅, SrTa₂O₆, LaLuO₃ and a bismuth borate.", "electronic_dielectric_constant": 3.96, "static_dielectric_constant": 16.7, "mean_born_charges_e": {"Al": 2.95, "Hf": 5.0, "O": -2.33, "Si": 3.59, "Zr": 4.97}}, "run_times": ["r²SCAN+rVV10 relaxation, perturbation theory with a field and Allen–Feldman sums in our DFT code (101 atoms): 529 s on 16 vCPUs (AMD EPYC)."]}